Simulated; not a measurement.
{"subject": "Segregation of As in place of Si to the (103)[010] symmetric tilt boundary of MoSi2 (C11b)", "series": ["Guests in place of Si at the (103)[010] symmetric tilt boundary of MoSi2 (C11b), in which the guest changes", "As in place of Si at the grain boundaries of MoSi2 (C11b), in which the boundary changes"], "method": "Plane-wave PAW r²SCAN, at a cutoff of 450 eV, with no spin–orbit coupling, zero-point energy or entropy. The periodic cell has 180 sites and one guest for every 0.99 nm² of the boundary, 10.1 Å from its images. Its size is fixed, and its second boundary, whose atoms are held, is 12.1 Å away. The learned potential PET-MAD proposed forms at the boundary from 36 starts. r²SCAN relaxed 4 of those forms, mostly the likeliest to be lowest. The perfect crystal, in a cell of 81 sites, was searched likewise. Throughout, the perfect crystal included, the guest replaces one Si atom. It may prefer another sort of site, which isn't compared here. A guest beside a vacancy wasn't tried, and a large one may lie lower there. Relaxations ran to 0.015 eV/Å, looser than the program's default, on 4 k-points with a Gaussian smearing of 0.25 eV. Each energy is a single point on 24 k-points, at a smearing of 0.15 eV, with a search for lower electronic states, extrapolated to no smearing. In those the program solves a few k-points and interpolates to the rest, which isn't its default, and the search's trials take a coarser mesh. The other cells' meshes are about as dense. The other methods are such single points on r²SCAN's lowest structures, scaled to their own volume of MoSi2: PBEsol (300 eV, lengths × 0.9978) and RPBE (300 eV, lengths × 1.0101). Neighbours are an element's atoms up to 1.25 times as far as its nearest. A segregation energy is a form's energy less that of the guest's lowest form in the perfect crystal, so a negative one means that the boundary binds it. The perfect crystal's lowest form was also relaxed in r²SCAN in a cell of 432 sites. That changes its lowest energy by -0.05 eV in r²SCAN, -0.05 eV in PBEsol and -0.05 eV in RPBE, and the segregation energies count from there. Whether the guest would dissolve or precipitate isn't tested.", "known_errors": "In our tests on 6 cases in conducting compounds, twice the area moved the lowest segregation energy by 0.03 eV on average (3% of the mean size, and at most 0.05 eV), and the change in the work of separation by 0.02 eV on average (2% of the mean size, and at most 0.03 eV). Harder searches on other potentials found a form over 0.05 eV lower, in the bulk or at the boundary, in 1 of 20 random cases, and on the faces in 1 of 20. The wider cells were of NiAl, RuAl and TiN, the searches were in those, ZrN and TaN, and neither had a silicide or an antisite. In MoSi2 and WSi2 a defect's energy can converge slowly with the cell's size. So a weak binding's sign may differ at a lower coverage. ", "lab_check": "Too few measurements could be compared to pass or fail our segregation energies in conducting compounds. Against the only one, a loosely measured free energy in NiAl, r²SCAN bound the guest too strongly, by 438% of the measured size.", "clean_boundary": {"method": "r²SCAN", "crystal": "C11b", "disorientation_deg": 78.4, "energy_J_m2": 0.788, "excess_volume_A": -0.0, "work_of_separation_J_m2": 4.03, "roomiest_hole_radius_A": 1.75, "roomiest_hole_radius_in_the_bulk_A": 1.73, "repeat_in_coincidence_cells": 1, "found_by": "A search of 3,470 trials on interatomic potentials, ranked by the learned PET-MAD, varied the grains' slide, the boundary's number of atoms and its repeat, at the crystal's composition. r²SCAN relaxed the lowest candidates, and this is the lowest of those that ended soundly, or the simplest that ties with it."}, "in_the_perfect_crystal": [{"form": "in place of Si", "r²SCAN": {"site_without_the_guest": {"neighbours": "9 Si at a mean 2.88 Å and 5 Mo at a mean 2.60 Å", "Voronoi_volume_A3": 13.4}, "guest_to_neighbours_A": {"Mo": [2.6, 2.6, 2.6, 2.6, 2.63], "Si": [2.64, 2.69, 2.69, 2.69, 2.69, 3.22, 3.22, 3.22, 3.22]}, "guest_Voronoi_volume_A3": 13.8, "largest_move_of_the_host_A": 0.06, "guest_Bader_charge_e": -0.54}}], "at_the_boundary": [{"form": "in place of Si, on the plane", "such_places_per_nm2": 5.04, "r²SCAN": {"site_without_the_guest": {"neighbours": "4 Mo at a mean 2.61 Å and 10 Si at a mean 2.85 Å", "Voronoi_volume_A3": 13.5}, "guest_to_neighbours_A": {"Mo": [2.58, 2.58, 2.64, 2.64], "Si": [2.66, 2.66, 2.68, 2.68, 2.73, 2.73, 3.19, 3.19, 3.2, 3.2]}, "guest_Voronoi_volume_A3": 14.0, "largest_move_of_the_host_A": 0.08, "guest_Bader_charge_e": -0.57, "segregation_energy_eV": -0.06}}, {"form": "in place of Si, 2.0 Å from the plane", "such_places_per_nm2": 10.09, "r²SCAN": {"site_without_the_guest": {"neighbours": "9 Si at a mean 2.87 Å and 5 Mo at a mean 2.61 Å", "Voronoi_volume_A3": 13.3}, "guest_to_neighbours_A": {"Mo": [2.58, 2.59, 2.62, 2.63, 2.63], "Si": [2.65, 2.68, 2.68, 2.68, 2.69, 3.19, 3.21, 3.21, 3.21]}, "guest_Voronoi_volume_A3": 13.8, "largest_move_of_the_host_A": 0.08, "guest_Bader_charge_e": -0.53, "segregation_energy_eV": 0.15}}, {"form": "in place of Si, 2.0 Å from the plane", "such_places_per_nm2": 10.09, "r²SCAN": {"site_without_the_guest": {"neighbours": "8 Si at a mean 2.83 Å and 5 Mo at a mean 2.61 Å", "Voronoi_volume_A3": 13.3}, "guest_to_neighbours_A": {"Mo": [2.59, 2.61, 2.61, 2.61, 2.62], "Si": [2.65, 2.66, 2.68, 2.68, 2.69, 3.21, 3.21, 3.22, 3.25]}, "guest_Voronoi_volume_A3": 13.8, "largest_move_of_the_host_A": 0.08, "guest_Bader_charge_e": -0.51, "segregation_energy_eV": 0.2}}, {"form": "in place of Si, on the plane", "such_places_per_nm2": 5.04, "r²SCAN": {"site_without_the_guest": {"neighbours": "6 Si at a mean 2.82 Å and 6 Mo at a mean 2.60 Å", "Voronoi_volume_A3": 13.4}, "guest_to_neighbours_A": {"Mo": [2.57, 2.57, 2.63, 2.63, 2.67, 2.67], "Si": [2.64, 2.64, 2.7, 2.7, 3.21, 3.21, 3.23, 3.23]}, "guest_Voronoi_volume_A3": 13.8, "largest_move_of_the_host_A": 0.06, "guest_Bader_charge_e": -0.53, "segregation_energy_eV": 0.36}}], "lowest_form": {"segregation_energy_eV": {"r²SCAN": -0.06, "PBEsol": -0.04, "RPBE": -0.05}, "agreement": "In r²SCAN the boundary binds the guest. In PBEsol and RPBE the value is within 0.05 eV of zero. They span 0.02 eV, or 33% of the largest."}, "cohesion": {"method": "The cell is parted at the weakest cut that was found for the clean boundary (others may be as weak) by 13 Å of vacuum, with a dipole correction, and relaxed. The change in the work of separation is the guest's energy on the faces less that in its lowest form at the boundary (Rice and Wang's measure), so a positive one strengthens it and a negative one embrittles it. This is ideal brittle parting, with no plasticity, and it matters only as far as the guest gathers there. r²SCAN relaxed 2 of the potential's forms on the faces.", "lab_check": "Too few measurements could be compared to pass or fail our changes to cohesion in conducting compounds. r²SCAN had the right sign for 0 of 2 guests that mechanical tests find to strengthen NiAl's boundaries, or for 2 of 2 with the guest left where the cut finds it. No other compound was checked.", "with_the_guest_in_its_lowest_form_on_or_just_under_either_face": {"form": "in place of Si, 0.2 Å beyond the outermost plane of a face that ends in Mo and Si", "r²SCAN": {"site_without_the_guest": {"neighbours": "5 Si at a mean 2.89 Å and 4 Mo at a mean 2.61 Å"}, "guest_to_neighbours_A": {"Mo": [2.59, 2.59, 2.75, 2.75], "Si": [2.72, 2.82, 2.83, 3.22, 3.23]}, "largest_move_of_the_host_A": 0.07, "guest_Bader_charge_e": -0.49, "change_in_work_function_eV": -0.05, "segregation_energy_eV": -1.37}, "change_in_work_of_separation_eV_per_guest": {"r²SCAN": -1.31, "PBEsol": -1.24, "RPBE": -1.29}, "at_this_coverage": {"r²SCAN": {"J_m2": -0.21, "percent_of_the_clean_work": -5.3}}, "agreement": "The methods agree on the sign. In r²SCAN, PBEsol and RPBE it lowers the work of separation of the boundary. They span 0.07 eV, or 5% of the largest."}, "with_the_guest_left_where_that_cut_finds_it": {"form": "in place of Si, 0.2 Å beyond the outermost plane of a face that ends in Mo and Si", "r²SCAN": {"site_without_the_guest": {"neighbours": "3 Mo at a mean 2.55 Å and 5 Si at a mean 2.73 Å"}, "guest_to_neighbours_A": {"Mo": [2.57, 2.58, 2.76], "Si": [2.73, 2.74, 2.74, 2.75, 3.27, 3.27, 3.28]}, "largest_move_of_the_host_A": 0.07, "guest_Bader_charge_e": -0.5, "change_in_work_function_eV": -0.04, "segregation_energy_eV": -1.18}, "change_in_work_of_separation_eV_per_guest": {"r²SCAN": -1.12, "PBEsol": -1.04, "RPBE": -1.08}, "at_this_coverage": {"r²SCAN": {"J_m2": -0.18, "percent_of_the_clean_work": -4.5}}, "agreement": "The methods agree on the sign. In r²SCAN, PBEsol and RPBE it lowers the work of this parting, which isn't the easiest. They span 0.08 eV, or 7% of the largest."}}, "structure": {"about": "The lowest form at the boundary, relaxed in r²SCAN, in Å, from the guest outwards. The boundary is normal to z.", "cell": [[8.004, 6.192, 0.0], [-8.004, 6.192, 0.0], [0.0, 0.0, 24.246]], "atoms": "As 0.00 0.00 0.00; Mo -1.60 2.02 0.00; Mo 1.60 2.02 0.00; Mo 0.03 -1.69 -2.03; Mo -0.03 -1.69 2.03; Si -1.63 0.39 -2.07; Si 1.63 0.39 2.07; Si 1.66 0.39 -2.07; Si -1.66 0.39 2.07; Si 1.64 -2.19 0.00; Si -1.64 -2.19 0.00; Si 0.02 2.46 -2.03; Si -0.02 2.46 2.03; Si -3.20 0.00 0.00; Si 3.20 0.00 0.00; Si 0.00 4.04 0.00; Mo 0.02 0.79 -4.04; Mo -0.02 0.79 4.04; Mo -3.17 -1.68 -2.03; Mo 3.17 -1.68 2.03; Mo 0.00 -4.16 0.00; Mo -3.23 -1.68 2.03; Mo 3.23 -1.68 -2.03; Si 3.19 2.46 2.02; Si -3.19 2.46 -2.02; Si -1.58 -1.26 -4.04; Si 1.58 -1.26 4.04; Si 1.62 -1.26 -4.04; Si -1.62 -1.26 4.04; Si 3.22 2.46 -2.02; Si -3.22 2.46 2.02; Si -1.58 -3.74 -2.03; Si 1.58 -3.74 2.03; Si 1.61 -3.74 -2.03; Si -1.61 -3.74 2.03; Mo -1.57 4.51 -2.02; Mo 1.57 4.51 2.02; Mo 1.64 4.51 -2.02; Mo -1.64 4.51 2.02; Mo 4.80 2.02 0.00; Mo -4.80 2.02 0.00; Si -1.58 2.85 -4.06; Si 1.58 2.85 4.06; Si 4.79 0.37 2.03; Si -4.79 0.37 -2.02; Mo -3.19 0.79 -4.05; Mo 3.19 0.79 4.05; Si 1.62 2.85 -4.06; Si -1.62 2.85 4.06; Mo 3.23 0.79 -4.05; Mo -3.23 0.79 4.05; Si 4.82 0.37 -2.02; Si -4.82 0.37 2.03; Si 4.79 -2.15 0.00; Si -4.79 -2.15 0.00; Si 0.02 -3.34 -4.06; Si -0.02 -3.34 4.06; Si 0.02 -0.86 -6.08; Si -0.02 -0.86 6.08; Si -3.18 -3.34 -4.06; Si 3.18 -3.34 4.06; Si 0.02 -5.82 -2.02; Si -0.02 -5.82 2.02; Si 3.22 -3.34 -4.06; Si -3.22 -3.34 4.06; Si 0.02 4.94 -4.03; Si -0.02 4.94 4.04; Si -1.58 1.22 -6.05; Si 1.58 1.22 6.05; Si 1.62 1.22 -6.05; Si -1.62 1.22 6.05; Si -4.79 -1.26 -4.04; Si 4.79 -1.26 4.04; Si -6.40 0.00 0.00; Si 6.40 0.00 0.00; Si 4.82 -1.26 -4.04; Si -4.82 -1.26 4.04; Mo 0.02 3.27 -6.06; Mo -0.02 3.27 6.06; Mo -1.58 -2.92 -6.06; Mo 1.58 -2.92 6.07; Si -3.18 -0.86 -6.08; Si 3.18 -0.86 6.08; Mo 1.62 -2.92 -6.06; Mo -1.62 -2.92 6.07; Si 3.22 -0.86 -6.08; Si -3.22 -0.86 6.08; Mo -3.18 3.28 -6.06; Mo 3.18 3.28 6.06; Mo 6.38 0.79 4.04; Mo -6.39 0.79 -4.04; Mo 3.22 3.28 -6.06; Mo -3.22 3.28 6.07; Mo 6.42 0.79 -4.04; Mo -6.42 0.79 4.04; Si -4.79 1.22 -6.06; Si 4.79 1.22 6.06; Si 0.02 -4.97 -6.05; Si -0.02 -4.97 6.05; Si 4.83 1.22 -6.06; Si -4.83 1.22 6.06; Mo -1.58 -0.43 -8.09; Mo 1.58 -0.43 8.09; Si 0.02 1.62 -8.10; Si -0.02 1.62 8.10; Mo 1.62 -0.43 -8.09; Mo -1.62 -0.43 8.09; Si 0.02 -2.49 -8.07; Si -0.02 -2.49 8.07; Si -3.18 1.62 -8.10; Si 3.18 1.62 8.10; Si 6.38 -0.86 6.08; Si -6.38 -0.86 -6.08; Si 3.22 1.62 -8.10; Si -3.22 1.62 8.10; Si 6.42 -0.86 -6.08; Si -6.42 -0.86 6.08; Si -1.58 3.70 -8.07; Si 1.58 3.70 8.07; Si 1.62 3.70 -8.07; Si -1.62 3.70 8.07; Si -3.18 -2.49 -8.07; Si 3.18 -2.49 8.07; Si 3.22 -2.49 -8.07; Si -3.22 -2.49 8.07; Mo -4.78 -0.43 -8.09; Mo 4.78 -0.43 8.09; Mo 4.82 -0.43 -8.09; Mo -4.82 -0.43 8.09; Si -1.58 -4.58 -8.10; Si 1.58 -4.58 8.10; Si 1.62 -4.58 -8.10; Si -1.62 -4.58 8.10; Mo 0.02 5.76 -8.09; Mo -0.02 5.76 8.09; Si 0.02 -0.02 -10.11; Si -0.02 -0.02 10.11; Mo -1.57 2.04 -10.10; Mo 1.57 2.04 10.10; Mo 1.63 2.04 -10.10; Mo -1.63 2.04 10.10; Si -1.59 -2.10 -10.10; Si 1.58 -2.10 10.10; Si 1.62 -2.10 -10.10; Si -1.62 -2.10 10.11; Si -3.19 -0.02 -10.11; Si 3.18 -0.02 10.11; Si 3.22 -0.02 -10.11; Si -3.22 -0.02 10.11; Si 0.02 4.10 -10.10; Si -0.02 4.10 10.10; Mo 0.03 -4.15 -10.10; Mo -0.03 -4.15 10.10; Mo -4.77 2.04 -10.10; Mo 4.77 2.04 10.10; Si -4.79 -2.10 -10.10; Si 4.79 -2.10 10.11; Mo 4.83 2.04 -10.10; Mo -4.83 2.04 10.10; Si 4.82 -2.10 -10.10; Si -4.82 -2.10 10.11; Si -6.39 -0.02 -10.11; Si 6.39 -0.02 10.11; Si 6.42 -0.02 -10.11; Si -6.42 -0.02 10.11; Si 1.60 0.35 -12.12; Si -1.60 0.35 -12.12; Mo 0.00 -1.67 -12.12; Si 0.00 2.51 -12.12; Mo 3.20 -1.67 -12.12; Mo -3.20 -1.67 -12.12; Si -1.60 -3.68 -12.12; Si 1.60 -3.68 -12.12; Si 3.20 2.51 -12.12; Si -3.20 2.51 -12.12; Mo 1.60 4.52 -12.12; Mo -1.60 4.52 -12.12; Si 4.80 0.35 -12.12; Si -4.80 0.35 -12.12; Si 0.00 -5.84 -12.12"}, "run_times": ["relaxations with the learned potential PET-MAD, which propose the guest's sites, 3 runs (81 to 180 atoms): 72 to 170 s each on 16 vCPUs (AMD EPYC, Intel Xeon).", "r²SCAN relaxation, 13 runs (81 to 180 atoms): 65 to 1,103 s each on 8 vCPUs (AMD EPYC, Intel Xeon).", "r²SCAN single point, with a search for lower electronic states, in the DFT code, 4 runs (81 atoms): 231 to 473 s each on 8 vCPUs (AMD EPYC, Intel Xeon).", "PBEsol stresses of the perfect crystal, for its lattice, in the DFT code (3 atoms): 20 s on 16 vCPUs (AMD EPYC).", "PBEsol single point, with a search for lower electronic states, in the DFT code, 4 runs (81 atoms): 78 to 152 s each on 8 vCPUs (AMD EPYC).", "RPBE stresses of the perfect crystal, for its lattice, in the DFT code (3 atoms): 19 s on 16 vCPUs (AMD EPYC).", "RPBE single point, with a search for lower electronic states, in the DFT code, 4 runs (81 atoms): 99 to 138 s each on 8 vCPUs (AMD EPYC).", "r²SCAN single point, with a search for lower electronic states, in the DFT code, 2 runs (180 atoms): 28 to 52 s each on one H200.", "r²SCAN single point, with a search for lower electronic states, in the DFT code, 4 runs (180 atoms): 614 to 1,747 s each on 16 vCPUs (AMD EPYC, Intel Xeon).", "PBEsol single point, with a search for lower electronic states, in the DFT code, 5 runs (180 to 432 atoms): 21 to 35 s each on one H100.", "PBEsol single point, with a search for lower electronic states, in the DFT code, 2 runs (180 atoms): 15 to 28 s each on one H200.", "RPBE single point, with a search for lower electronic states, in the DFT code, 5 runs (180 to 432 atoms): 20 to 32 s each on one H100.", "RPBE single point, with a search for lower electronic states, in the DFT code, 2 runs (180 atoms): 19 to 22 s each on one H200.", "r²SCAN single point, with a search for lower electronic states, in the DFT code, 4 runs (180 to 432 atoms): 55 to 69 s each on one H100.", "rev-vdW-DF2 stresses of the perfect crystal, for its lattice, in the DFT code (3 atoms): 36 s on 16 vCPUs (Intel Xeon).", "rev-vdW-DF2 single point, with a search for lower electronic states, in the DFT code, 2 runs (81 atoms): 112 to 127 s each on 8 vCPUs (AMD EPYC).", "r²SCAN relaxation (432 atoms): 19 s on one H100.", "rev-vdW-DF2 single point, with a search for lower electronic states, in the DFT code, 2 runs (432 atoms): 22 to 34 s each on one H100."]}